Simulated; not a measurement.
{"material": "amorphous SiO₂/largely crystalline HfO₂ with an oxide layer of 50% Dy and 50% La, at 3.6×10¹⁴ cations/cm²", "family": "thinner and thicker dipole layers between amorphous silica and largely crystalline hafnia", "design": {"dopant": "La", "codopant": "Dy", "share": 50, "cations": 4}, "added_cations_1e14_per_cm2": {"Dy": 1.81, "La": 1.81}, "method": "Learned potentials made this structure. NEP89 quenched the two films, and PET-MAD relaxed them, and then, with every mass set to 25 u, melted the middle of the stack at 5000 K, held it at 3200 K for 4.5 ps, cooled it to 1400 K in 9 ps and then to 100 K, and relaxed it. r²SCAN in our DFT code at 500 eV (PAW, Γ point, dipole correction) then relaxed it for up to 12 steps, towards 0.12 eV/Å. Atoms tagged 0 stayed where the potentials put them, and those tagged 2 moved as one body. The undoped stacks' and crystalline oxides' values were calculated beforehand in our DFT code, with the same PAW files. A threshold shift is the vacuum step of a blank, which is the same stack with a layer of HfO₂, less this stack's. The learned potential is poor for open 4f shells, so it melted Y in place of Dy, and only the DFT relaxation tells the two apart. There Dy is trivalent, with its 4f electrons held in the core, so their levels are left out of the gap. The blank's layer has as many cations as this one. What HSE06 adds to the blank is taken from a blank with eight. No cell was tested for whether bonds still join the silica to the hafnia.", "check_against_measurements": "At this dose the method failed its check. With La, Al and Y, mean shifts from the blank were 0.165 V off, where predicting no shift gives 0.166, though the three came out in the measured order. From the stack with no layer, which wasn't the check's zero, they were 0.05 V off. The measured values were interpolated or scaled from other doses, and the other elements and quantities are unchecked at this one. Measured with Dy alone, in other stacks: about −0.25 V from a 1 nm cap, of which an unknown share reached the interface (Van Elshocht et al., Journal of Vacuum Science and Technology B 27, 209, 2009). Measured with La alone, in other stacks: −55 mV for each 10¹⁴/cm² (Suarez-Segovia et al., IEEE Electron Device Letters), and −0.35 V from a cap of unknown dose (Sato et al., VLSI Symposium 2008).", "limits": "There is no silicon channel, gate metal or fixed charge, and the layer was put at the interface by hand. The potentials have no explicit long-range electrostatics. PET-MAD's energies favour large dipoles more than r²SCAN's do, so it probably exaggerates differences between layers. The slab's free faces can set its gap. The melt's height is fixed by an assumed volume for each oxide, which the added thickness mostly repeats.", "note": "This is one small glass. Its step scatters from glass to glass by 0.6 to 1.2 V, depending on the layer, so only the mean of many is a prediction. A state's shares are as our DFT code divides it among the atoms, and another division would give other shares.", "caution": "Some of these results are doubtful; see the notes after them.", "zero_of_the_shifts": "The blank only adds HfO₂ to HfO₂, which should shift nothing, yet its vacuum step lies 0.21 ± 0.05 V from that of the stack with no layer, for an unknown cause. So the zero of these shifts is unsure by about that much, and those from the blank were mostly more negative than the measured ones.", "threshold_shift_of_all_cells_V": {"mean": -0.312, "standard_error": 0.072, "cells": 128, "mean_from_the_stack_with_no_layer": -0.099}, "r2SCAN": {"vacuum_step_hafnia_less_silica_eV": -1.693, "slab_gap_eV": 4.332, "highest_filled_state_shares": {"O": 0.96, "Si": 0.01, "Hf": 0.03, "Dy": 0.0, "La": 0.0}, "lowest_empty_state_shares": {"O": 0.39, "Si": 0.0, "Hf": 0.61, "Dy": 0.0, "La": 0.0}, "threshold_shift_V": 0.264, "largest_force_left_eV_per_angstrom": 0.104, "dopants": {"Dy": {"effective_coordination_number": 4.79, "oxygen_bond_angstrom": 2.188, "share_of_its_oxygens_on_Si": 0.3, "share_of_its_oxygens_on_Hf": 0.7}, "La": {"effective_coordination_number": 5.21, "oxygen_bond_angstrom": 2.411, "share_of_its_oxygens_on_Si": 0.64, "share_of_its_oxygens_on_Hf": 0.55}}, "Si_O_Si_bridges": 43, "oxygens_on_one_Si": 10, "O_O_bonds": 0}, "structure_from_the_learned_potentials": {"cell_angstrom": [10.5, 10.5, 28.0], "elements": "O O O O O Si Si O O O O O O O Si O O Si O O O Si Si Si Si O O Si O O O Si O Si O O O O O O O Si O O O Si O Si O O Si Si O O Si O Si O O Si Si O O O Si O Si O O Si O Si O O O O Hf Hf O Hf Hf O O O O O O O O Hf O O Hf Hf O Hf O Hf Hf O O O Hf O Hf Hf O Hf O Hf O O O O Hf O Hf Hf O Hf O Hf O Hf O O O O O O O O O O O O O O O Hf Hf Hf O O Dy O O Dy O O La La O O", "tags": "0001000011000001111000010111010011111001001001101011111011010011100111102112122122111112222121222111112112221121221212221112111222121122212121121111111111", "positions_angstrom": [[8.595, 2.858, 5.239], [7.49, 2.323, 7.549], [4.572, 2.184, 7.834], [4.942, 6.442, 11.598], [8.938, 7.068, 8.49], [7.246, 3.088, 6.14], [4.482, 1.883, 6.244], [7.182, 4.684, 6.423], [8.988, 4.474, 14.084], [5.488, 10.385, 8.865], [0.291, 10.341, 7.904], [3.583, 8.041, 5.787], [9.866, 8.601, 6.198], [5.073, 6.066, 6.351], [10.054, 2.414, 5.841], [0.037, 5.775, 12.603], [2.564, 5.575, 12.094], [4.935, 1.412, 9.214], [3.541, 0.752, 9.87], [5.875, 2.416, 5.56], [7.478, 7.368, 6.389], [3.532, 6.531, 6.391], [8.811, 2.454, 8.471], [5.877, 10.114, 13.359], [6.568, 6.095, 6.926], [8.556, 4.142, 9.001], [3.303, 8.182, 12.789], [5.853, 2.591, 11.901], [2.935, 6.519, 7.912], [3.584, 4.822, 9.821], [10.207, 0.818, 5.503], [3.209, 9.513, 6.375], [8.99, 6.987, 14.598], [0.088, 0.859, 13.61], [10.175, 10.248, 14.765], [1.414, 1.658, 14.026], [9.022, 1.194, 9.433], [2.65, 5.409, 5.578], [6.499, 6.269, 8.547], [5.809, 2.238, 10.303], [4.184, 0.282, 5.999], [2.167, 3.931, 6.119], [1.168, 5.729, 9.919], [8.343, 9.506, 8.016], [10.048, 2.59, 7.451], [8.053, 5.781, 9.202], [5.584, 1.158, 12.735], [9.527, 10.202, 8.913], [7.978, 6.051, 10.769], [0.786, 3.398, 5.415], [3.958, 5.1, 11.375], [4.416, 8.036, 11.7], [9.888, 9.335, 10.174], [3.991, 8.513, 10.233], [1.16, 6.248, 11.514], [2.064, 4.099, 7.753], [3.994, 9.775, 9.254], [2.559, 9.753, 18.538], [1.741, 9.798, 5.779], [10.021, 5.758, 14.18], [8.673, 8.107, 7.221], [3.147, 9.31, 7.977], [0.98, 7.857, 11.501], [5.758, 8.911, 12.178], [10.318, 9.014, 11.694], [3.262, 2.797, 5.714], [2.335, 5.307, 8.824], [9.068, 8.51, 12.549], [8.055, 10.367, 16.718], [8.231, 3.031, 13.81], [0.384, 10.426, 12.298], [0.245, 10.005, 6.314], [3.94, 2.678, 22.694], [5.044, 2.727, 19.023], [5.021, 6.237, 18.978], [1.498, 2.677, 22.755], [9.019, 0.781, 18.548], [2.647, 4.427, 22.329], [9.147, 7.926, 20.74], [1.194, 9.698, 17.029], [0.059, 6.176, 21.23], [9.188, 9.682, 22.691], [10.0, 6.229, 18.847], [10.086, 8.348, 16.84], [7.248, 9.726, 14.103], [5.014, 9.713, 19.144], [2.42, 6.101, 18.902], [9.187, 2.681, 22.693], [6.746, 2.679, 22.748], [2.646, 0.926, 22.328], [6.427, 0.929, 20.93], [5.774, 6.629, 14.998], [7.893, 4.428, 22.322], [1.012, 5.945, 17.254], [1.498, 9.675, 22.753], [0.061, 2.678, 21.224], [9.15, 0.935, 20.737], [1.154, 2.67, 17.583], [3.822, 1.015, 18.598], [4.878, 4.548, 16.928], [7.899, 2.446, 18.392], [2.254, 4.364, 17.079], [2.646, 7.925, 22.33], [5.263, 0.819, 17.076], [8.774, 9.031, 15.213], [5.309, 6.179, 21.22], [6.423, 4.429, 20.931], [7.894, 7.928, 22.322], [4.842, 8.098, 17.097], [3.704, 4.446, 18.612], [3.899, 0.929, 20.743], [7.46, 7.788, 17.286], [6.747, 6.179, 22.746], [3.94, 9.681, 22.7], [9.022, 8.107, 18.603], [3.898, 7.933, 20.743], [3.512, 7.869, 18.659], [7.896, 0.929, 22.32], [1.175, 0.928, 20.939], [0.062, 9.676, 21.224], [0.061, 0.941, 17.213], [8.926, 4.224, 18.618], [2.248, 9.654, 15.381], [5.309, 2.678, 21.221], [7.46, 4.942, 17.516], [7.277, 2.705, 15.049], [10.298, 2.609, 19.154], [1.173, 4.429, 20.943], [1.5, 6.176, 22.761], [3.942, 6.179, 22.697], [10.33, 9.618, 19.075], [6.748, 9.679, 22.748], [4.708, 9.911, 14.43], [2.621, 1.369, 16.89], [9.144, 4.434, 20.738], [3.896, 4.432, 20.74], [9.188, 6.178, 22.702], [10.254, 4.202, 17.165], [1.175, 7.923, 20.941], [6.317, 9.598, 17.571], [5.308, 9.679, 21.225], [6.03, 6.267, 16.911], [9.325, 1.885, 13.433], [6.425, 7.93, 20.931], [6.335, 2.866, 16.953], [0.761, 5.883, 15.207], [2.132, 7.676, 17.04], [3.217, 0.94, 14.861], [7.243, 3.204, 12.461], [2.521, 2.686, 19.032], [7.421, 6.888, 12.694], [3.548, 7.73, 14.935], [4.692, 3.784, 12.061], [7.712, 9.699, 19.08]]}, "structure_after_r2SCAN": {"cell_angstrom": [10.5, 10.5, 28.0], "elements": "O O O O O Si Si O O O O O O O Si O O Si O O O Si Si Si Si O O Si O O O Si O Si O O O O O O O Si O O O Si O Si O O Si Si O O Si O Si O O Si Si O O O Si O Si O O Si O Si O O O O Hf Hf O Hf Hf O O O O O O O O Hf O O Hf Hf O Hf O Hf Hf O O O Hf O Hf Hf O Hf O Hf O O O O Hf O Hf Hf O Hf O Hf O Hf O O O O O O O O O O O O O O O Hf Hf Hf O O Dy O O Dy O O La La O O", "tags": "0001000011000001111000010111010011111001001001101011111011010011100111102112122122111112222121222111112112221121221212221112111222121122212121121111111111", "positions_angstrom": [[8.595, 2.858, 5.239], [7.49, 2.323, 7.549], [4.572, 2.184, 7.834], [5.013, 6.37, 11.538], [8.938, 7.068, 8.49], [7.246, 3.088, 6.14], [4.482, 1.883, 6.244], [7.182, 4.684, 6.423], [9.147, 4.293, 13.941], [5.585, 10.38, 8.673], [0.291, 10.341, 7.904], [3.583, 8.041, 5.787], [9.866, 8.601, 6.198], [5.073, 6.066, 6.351], [10.054, 2.414, 5.841], [0.032, 5.706, 12.425], [2.618, 5.565, 12.06], [5.024, 1.365, 9.15], [3.722, 0.628, 9.906], [5.875, 2.416, 5.56], [7.478, 7.368, 6.389], [3.532, 6.531, 6.391], [8.811, 2.454, 8.471], [5.981, 10.035, 13.182], [6.568, 6.095, 6.926], [8.559, 4.132, 8.985], [3.397, 8.277, 12.48], [5.927, 2.538, 11.806], [2.935, 6.519, 7.912], [3.592, 4.799, 9.792], [10.207, 0.818, 5.503], [3.209, 9.513, 6.375], [8.977, 6.782, 14.462], [0.282, 0.827, 13.46], [10.406, 10.208, 14.629], [1.581, 1.662, 13.853], [9.028, 1.192, 9.432], [2.65, 5.409, 5.578], [6.499, 6.269, 8.547], [5.913, 2.196, 10.214], [4.184, 0.282, 5.999], [2.167, 3.931, 6.119], [1.16, 5.689, 9.876], [8.343, 9.506, 8.016], [10.048, 2.59, 7.451], [8.06, 5.765, 9.175], [5.619, 1.104, 12.637], [9.527, 10.202, 8.913], [8.004, 6.014, 10.742], [0.786, 3.398, 5.415], [4.006, 5.053, 11.33], [4.57, 7.989, 11.494], [9.819, 9.312, 10.193], [4.296, 8.35, 9.97], [1.204, 6.21, 11.44], [2.064, 4.099, 7.753], [4.148, 9.71, 9.153], [2.592, 9.737, 18.152], [1.741, 9.798, 5.779], [10.078, 5.638, 14.004], [8.673, 8.107, 7.221], [3.147, 9.31, 7.977], [1.054, 7.818, 11.402], [5.911, 8.857, 11.977], [10.45, 9.002, 11.647], [3.262, 2.797, 5.714], [2.335, 5.307, 8.824], [9.328, 8.527, 12.703], [8.188, 10.278, 16.416], [8.361, 2.891, 13.627], [0.606, 10.4, 12.154], [0.245, 10.005, 6.314], [3.952, 2.636, 22.319], [5.075, 2.691, 18.66], [5.062, 6.197, 18.613], [1.51, 2.635, 22.38], [9.054, 0.736, 18.168], [2.66, 4.384, 21.954], [9.16, 7.884, 20.365], [1.226, 9.665, 16.621], [0.071, 6.134, 20.855], [9.201, 9.639, 22.316], [10.027, 6.192, 18.521], [10.169, 8.235, 16.499], [7.363, 9.688, 13.896], [5.047, 9.645, 18.746], [2.456, 6.086, 18.572], [9.2, 2.638, 22.318], [6.759, 2.636, 22.372], [2.659, 0.884, 21.953], [6.44, 0.887, 20.554], [5.828, 6.524, 14.632], [7.906, 4.386, 21.947], [1.048, 5.941, 16.978], [1.51, 9.632, 22.378], [0.073, 2.636, 20.849], [9.162, 0.892, 20.362], [1.209, 2.65, 17.212], [3.851, 0.967, 18.226], [4.906, 4.512, 16.566], [7.941, 2.406, 18.055], [2.296, 4.36, 16.748], [2.659, 7.883, 21.955], [5.308, 0.781, 16.7], [8.962, 8.926, 14.838], [5.321, 6.136, 20.845], [6.435, 4.387, 20.556], [7.906, 7.885, 21.947], [4.887, 8.024, 16.712], [3.73, 4.414, 18.252], [3.912, 0.887, 20.368], [7.494, 7.731, 16.926], [6.759, 6.137, 22.371], [3.952, 9.639, 22.325], [9.038, 8.082, 18.24], [3.911, 7.89, 20.368], [3.565, 7.864, 18.284], [7.909, 0.887, 21.945], [1.188, 0.885, 20.564], [0.075, 9.634, 20.849], [0.141, 0.916, 16.902], [8.975, 4.179, 18.254], [2.398, 9.611, 15.053], [5.322, 2.636, 20.846], [7.487, 4.893, 17.182], [7.391, 2.543, 14.835], [10.342, 2.596, 18.781], [1.186, 4.387, 20.568], [1.512, 6.134, 22.386], [3.955, 6.136, 22.322], [10.35, 9.569, 18.703], [6.76, 9.637, 22.373], [4.848, 9.735, 14.254], [2.699, 1.357, 16.535], [9.157, 4.392, 20.363], [3.908, 4.39, 20.365], [9.201, 6.135, 22.327], [10.298, 4.19, 16.802], [1.188, 7.88, 20.566], [6.371, 9.548, 17.168], [5.321, 9.637, 20.85], [6.075, 6.208, 16.572], [9.457, 1.755, 13.235], [6.437, 7.887, 20.556], [6.354, 2.827, 16.668], [0.882, 5.891, 14.918], [2.19, 7.649, 16.698], [3.433, 0.881, 14.58], [7.349, 3.114, 12.307], [2.554, 2.644, 18.673], [7.395, 6.788, 12.656], [3.522, 7.608, 14.603], [4.76, 3.73, 11.986], [7.716, 9.653, 18.728]]}, "notes_on_the_results": {"known_limit": "Where our DFT code holds a lanthanide's 4f shell in the core, it uses pslibrary's PAW files with an added f projector. That projector was set by agreement with VASP, so a repeat in VASP isn't wholly independent. "}, "run_times": ["melt and quench of 2 cells with the learned potential PET-MAD, 64 runs (154 atoms): 1,974 to 5,751 s each on 4 vCPUs (AMD EPYC, Intel Xeon).", "r²SCAN relaxation in our DFT code, 128 runs (154 atoms): 101 to 719 s each on 16 vCPUs (AMD EPYC, Intel Xeon).", "HSE06 single point in our DFT code, 4 runs (154 atoms): 476 to 935 s each on 16 vCPUs (AMD EPYC, Intel Xeon)."]}